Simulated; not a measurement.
{"series": "Substitutes for Cd, and its vacancy, at the perfect screw dislocation (shuffle set) in CdTe", "what_changes": "the defect", "about": "These values are gathered from the members' own records, and the series may have further members that aren't given here. A pair of members is compared in the methods that have both. The methods disagree on it if two put it in opposite orders, each by more than any stated margin, and it's otherwise too close to tell if one is within that margin. Signs are counted likewise. A percentage is null where the mean size is within the margin. Agreement between methods doesn't show that they're right.", "quantities": [{"quantity": "the binding energy at the best place found, with the Fermi level at mid-gap unless a note says otherwise, in eV (positive for attraction)", "methods_and_checks": ["Plane-wave PAW DFT, on periodic arrays of dislocations 1 to 4 nm apart. r²SCAN relaxed the structures, and the other methods are single points. This kind of calculation missed its small check against measurements. In Si, r²SCAN binds neutral O 44% and neutral B 90% more strongly than measured, and neutral Au 53% more weakly, though measurements average over sites. A weaker check of sites, mostly against images of nitride alloys, passed with 9 of 10: in eight cases in GaN, AlN and diamond (four from one experiment) r²SCAN puts the solute on the observed side of the core, as its size alone would, and in GaN it picks the dislocation that gathers more Al, but not the one that gathers more Mg. Binding energies in other hosts, and the charge levels, are unchecked."], "members": [{"member": "vacancy", "note": "Its charge is 0 at the core and −2 in the perfect crystal. Its record lists doubts.", "r²SCAN": 0.69, "HSE06": 1.16, "dielectric-dependent r²SCAN hybrid": 0.93}, {"member": "Li", "note": "Its charge is −1 at the core and −1 in the perfect crystal.", "r²SCAN": 0.23, "HSE06": 0.24, "dielectric-dependent r²SCAN hybrid": 0.24}, {"member": "Na", "note": "Its charge is −1 at the core and −1 in the perfect crystal.", "r²SCAN": 0.58, "HSE06": 0.6, "dielectric-dependent r²SCAN hybrid": 0.59}, {"member": "Mg", "note": "Its record lists doubts.", "r²SCAN": 0.01, "HSE06": 0.02, "dielectric-dependent r²SCAN hybrid": 0.01}, {"member": "Al", "note": "Its charge is +1 at the core and +1 in the perfect crystal.", "r²SCAN": 0.08, "HSE06": 0.09, "dielectric-dependent r²SCAN hybrid": 0.09}, {"member": "Fe", "note": "Its record lists doubts.", "r²SCAN": 0.04, "HSE06": 0.03, "dielectric-dependent r²SCAN hybrid": 0.04}, {"member": "Cu", "note": "Its charge is −1 at the core and −1 in the perfect crystal.", "r²SCAN": 0.12, "HSE06": 0.18, "dielectric-dependent r²SCAN hybrid": 0.19}, {"member": "Zn", "note": "Its record lists doubts.", "r²SCAN": -0.02, "HSE06": 0.01, "dielectric-dependent r²SCAN hybrid": 0.02}, {"member": "Ag", "note": "Its charge is −1 at the core and −1 in the perfect crystal.", "r²SCAN": 0.18, "HSE06": 0.19, "dielectric-dependent r²SCAN hybrid": 0.19}, {"member": "In", "note": "Its charge is +1 at the core and +1 in the perfect crystal.", "r²SCAN": 0.05, "HSE06": 0.06, "dielectric-dependent r²SCAN hybrid": 0.05}, {"member": "Sn", "note": "Its charge is 0 at the core and +1 in the perfect crystal.", "r²SCAN": 0.83, "HSE06": 0.81, "dielectric-dependent r²SCAN hybrid": 0.85}, {"member": "Hg", "r²SCAN": 0.1, "HSE06": 0.1, "dielectric-dependent r²SCAN hybrid": 0.12}], "agreement": {"margin": 0.03, "all methods": {"on_each_member's_sign": {"agree": 9, "disagree": 0, "too_close_to_tell": 3}, "on_each_pair's_order": {"agree": 56, "disagree": 1, "too_close_to_tell": 9}}, "HSE06 against r²SCAN": {"on_each_member's_sign": {"agree": 9, "disagree": 0, "too_close_to_tell": 3}, "on_each_pair's_order": {"agree": 57, "disagree": 1, "too_close_to_tell": 8}, "mean_difference": 0.05, "mean_absolute_difference_as_percent_of_the_mean_size": 22.5, "mean_absolute_difference_in_changes_between_members_as_percent_of_their_mean_size": 30.7}, "dielectric-dependent r²SCAN hybrid against r²SCAN": {"on_each_member's_sign": {"agree": 10, "disagree": 0, "too_close_to_tell": 2}, "on_each_pair's_order": {"agree": 56, "disagree": 1, "too_close_to_tell": 9}, "mean_difference": 0.0358, "mean_absolute_difference_as_percent_of_the_mean_size": 14.7, "mean_absolute_difference_in_changes_between_members_as_percent_of_their_mean_size": 17.7}}}]}